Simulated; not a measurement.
{"formula": "YbClF", "space_group": "P4/nmm", "property": "relaxed structure and formation energy", "method": {"name": "r²SCAN", "program": "our DFT code", "known_error": "On oxides and halides in our tests, it missed measured formation enthalpies by 0.07 eV per atom and volumes by 1% on average."}, "notes": ["A learned potential took the relaxation's first steps, and DFT finished it. No distortion of lower symmetry was looked for, except any that an order of spins or orbitals brings, so the crystal may be unstable against one.", "The values with spin–orbit coupling rest on a further run, with no atom moved. All the others leave it out. In our tests on six compounds, our DFT code and VASP differed by 0.01 eV per atom on average in the coupling's effect on the formation energy.", "The hull is built from a list of measured and predicted phases of these elements, in the same method. Most of those were relaxed by a learned potential and then loosely by DFT, which in a few left the potential's cell as it was.", "The formation energy is relative to fcc Yb, Cl₂ molecules and F₂ molecules.", "Our list of phases has no other structure of this formula, so none was compared.", "r²SCAN binds trivalent Yb too weakly, by about 0.6 eV for each Yb atom beyond its usual error, and divalent YbCl₂ by 0.4, in our tests against measurement.", "With spin–orbit coupling a gap in r²SCAN is usually too narrow, so it needn't be nearer the real one than the gap without."], "structure": {"origin_choice": 2, "cell": {"a": 3.883, "c": 6.83}, "sites": [["Yb", "2c", 0.25, 0.25, 0.2045], ["Cl", "2c", 0.25, 0.25, 0.6445], ["F", "2a", 0.75, 0.25, 0]], "relaxed_in": "r²SCAN", "before_relaxation": {"source": "a calculated one from the Materials Project", "space_group": "P4/nmm", "origin_choice": 2, "cell": {"a": 3.811, "c": 6.849}, "sites": [["Yb", "2c", 0.25, 0.25, 0.1894], ["Cl", "2c", 0.25, 0.25, 0.6474], ["F", "2a", 0.75, 0.25, 0]]}}, "values": {"formation_energy_eV_per_atom": -3.379, "energy_above_hull_meV_per_atom": 0, "cohesive_energy_eV_per_atom": 4.78, "band_gap_eV": 0.96, "gap_is_direct": false, "least_direct_gap_eV": 0.98, "density_g_per_cm3": 7.34, "volume_Å3_per_atom": 17.17, "magnetic_order": "none", "formation_energy_with_spin_orbit_eV_per_atom": -3.337, "band_gap_with_spin_orbit_eV": 0.5, "least_direct_gap_with_spin_orbit_eV": 0.52, "dimensions_of_bonding": 3, "is_polar": false, "nearest_neighbours_Å": {"Yb–F": 2.39, "Yb–Cl": 2.93}, "neighbours": {"Yb": "4 F at 2.39 Å and 5 Cl (4 at 2.93 and 1 at 3.01 Å)", "Cl": "5 Yb (4 at 2.93 and 1 at 3.01 Å)", "F": "4 Yb at 2.39 Å"}, "shortest_distances_of_other_pairs_Å": {"Yb–Yb": 3.88}, "lowest_mixture_of_other_formulas": [{"formula": "Yb7Cl2F12", "space_group": "P-6", "share_of_atoms": 0.583, "formation_energy_eV_per_atom": -3.846, "structure_is_by_analogy": true}, {"formula": "YbCl2", "space_group": "Pbca", "share_of_atoms": 0.417, "formation_energy_eV_per_atom": -2.619, "structure_is_from": "the Materials Project"}], "energy_above_that_mixture_meV_per_atom": -45}, "notes_on_the_results": {"notes": ["Through its 5 Cl and 4 F, Yb shares faces with 4 Yb, edges with 8 Yb, and corners with 4 Yb.", "The relaxed crystal is itself among the listed phases, one from the Materials Project, and the Materials Project or the COD lists a sample in its space group.", "No moments survive from a start with parallel spins.", "The band gap is indirect, from A to Γ. The least direct gap lies at Γ. r²SCAN puts ytterbium's filled 4f states too high, so the real gap may be much wider than r²SCAN's."]}, "run_times": {"relaxation_and_ground_state": ["Our DFT code, r²SCAN single point, 4 runs (6 atoms): from 4 s (128 k-points) to 12 s (512 k-points) on 4 vCPUs, summing to 36 s.", "Our DFT code, r²SCAN relaxation (6 atoms, 150 k-points, 6 steps): 26 s on 4 vCPUs (Intel Xeon).", "Our DFT code, r²SCAN single point with band energies, 2 runs (6 atoms, 192 k-points): 7 s (bands at 33 k-points) and 11 s (bands at 127 k-points) on 4 vCPUs (Intel Xeon).", "Our DFT code, r²SCAN+SOC single point with band energies (6 atoms, 128 k-points, bands at 12 k-points): 26 s on 4 vCPUs (AMD EPYC).", "Our DFT code, r²SCAN+SOC single point with band energies (6 atoms, 128 k-points, with a search for the band edges over many further k-points): 37 s on 16 vCPUs (AMD EPYC).", "Together these used 17 vCPU-minutes."]}}